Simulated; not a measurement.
{"formula": "Na2Te", "space_group": "Fm-3m", "property": "an insulator's quasiparticle gap, with spin–orbit coupling", "method": {"name": "G₀W₀ with spin–orbit coupling, starting from the crystal as relaxed in r²SCAN+rVV10", "program": "dft", "run_in": "G₀W₀ with spin–orbit coupling", "as_run": ["G₀W₀ from r²SCAN, by the DFT code, on the structure that r²SCAN+rVV10 relaxed in the DFT code, with the screening's full dependence on frequency and without phonons. Each band edge is then moved as spin–orbit coupling moves it in r²SCAN."], "by_quantity": ["band gap, least direct gap: G₀W₀ from r²SCAN, plus r²SCAN's shift by spin–orbit coupling"], "in_general": "One step of many-body perturbation theory corrects the band edges, usually r²SCAN's. With elements beyond Ni, each then moves as spin–orbit coupling moves it in r²SCAN. Excitons and phonons are left out. On 23 heavy-atom crystals it missed measured gaps by 0.2 eV on average and 0.9 at worst, mostly too wide. Beyond those, CsF's was 0.8 too narrow. Copper's filled d levels make gaps about 1 eV too narrow, probably partly because our basis is incomplete. The DFT code calculates the quasiparticle levels, and r²SCAN's with and without the coupling. Our own scripts extrapolate the first in plane waves and k-points, interpolate them onto the crystal's denser bands, and add the coupling's effect.", "caveats": ["No parameter was fitted to measurement, but r²SCAN is G₀W₀'s usual start here because it came nearest to measured gaps in tests, which may have included this crystal."]}, "notes": ["G₀W₀ from r²SCAN, by the DFT code, on the structure that r²SCAN+rVV10 relaxed in the DFT code, with the screening's full dependence on frequency and without phonons. Each band edge is then moved as spin–orbit coupling moves it in r²SCAN."], "structure": {"cell": {"a": 7.239}, "sites": [["Na", "8c", 0.25, 0.25, 0.25], ["Te", "4a", 0, 0, 0]], "relaxed_in": "r²SCAN+rVV10", "starting_structure": "a measured one from the Crystallography Open Database"}, "values": {"band_gap_by_G₀W₀_plus_r²SCAN's_shift_by_spin–orbit_coupling_in_eV": 3.78, "least_direct_gap_by_G₀W₀_plus_r²SCAN's_shift_by_spin–orbit_coupling_in_eV": 3.78, "excess_of_the_least_direct_gap_over_the_band_gap_by_G₀W₀_plus_r²SCAN's_shift_by_spin–orbit_coupling_in_eV": 0}, "notes_on_the_results": {"notes": ["Band gap in G₀W₀, with spin–orbit coupling: 3.78 eV, direct, at Γ. Without the coupling the band gap is 4.01 eV. The steps and the error that follow are of that gap.", "In r²SCAN without rVV10, G₀W₀'s two edge states lie 2.71 eV apart. With bare exact exchange in place of r²SCAN's exchange and correlation they would lie 8.1 eV apart, so screening takes back 4.1 eV. The quasiparticles' weights Z are 0.78 at the top and 0.82 at the bottom.", "Convergence: 64 k-points, with the screening and the empty bands cut off at 100 eV, give an unconverged 3.82 eV. Extrapolating the mesh, from 27 and 64 points, changes that by +0.05 eV. Extrapolating the basis, by runs with harder PAW files and cutoffs of up to 400 eV on a coarser mesh, and by a remainder that is fitted to higher cutoffs in small cells, changes it by +0.15 eV. The numerical error is about ±0.07 eV, mostly from the basis."], "on_the_method": {"caveats": ["The numerical error is about ±0.07 eV, mostly from the basis."], "uncertainty_of_the_calculation": {"band gap": "0.07 eV"}}}, "run_times": {"this_calculation": ["G₀W₀@r²SCAN quasiparticle energies with their ground state, 6 runs (3 atoms): from 4 s (2×2×2 k-mesh, 232 bands, 100 eV screening cutoff) to 4.0 min (2×2×2 k-mesh, 1,740 bands, 400 eV screening cutoff) on 4 vCPUs (AMD EPYC), summing to 5.4 min.", "r²SCAN+rVV10 single point with band energies (3 atoms, 5×5×5 k-mesh, bands at 3 k-points): 2 s on 4 vCPUs (AMD EPYC).", "r²SCAN single point, 2 runs (3 atoms): 1 s (5×5×5 k-mesh) and 1 s (432 k-points) on 4 vCPUs (AMD EPYC).", "r²SCAN single point with band energies, 2 runs (3 atoms, 5×5×5 k-mesh): 1 s (bands at 29 k-points) and 1 s (bands at 2 k-points) on 4 vCPUs (AMD EPYC).", "r²SCAN+SOC single point with band energies (3 atoms, 5×5×5 k-mesh, with a search for the band edges over many further k-points): 8 s on 4 vCPUs (AMD EPYC).", "Together these used 23 vCPU-minutes."]}}